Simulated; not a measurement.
{"formula": "RbTlCdBr6", "space_group": "P312", "property": "refractive index and optical absorption", "method": {"name": "r²SCAN+rVV10 by independent particles, moved to HSE06's gap, without excitons, local fields, phonons or spin–orbit coupling", "program": "dft", "known_error": "In our tests on 54 crystals with direct gaps over 1.2 eV, it missed the refractive index measured below the gap by 3% on average, while Abbe numbers were about a quarter too high, and absorption near the edge was often only half the measured."}, "notes": ["If p, d or f levels of Tl form a band edge, spin–orbit coupling mixes them, which can brighten a weak or forbidden transition, though not one that parity forbids, and can shrink the spread between polarisations.", "The onsets share the error of HSE06's gap. In our tests on 31 oxides and halides of Zn, Cd, Ga, In, Ge, Sn or Sb, HSE06's gap was nearly always narrower than the measured one, by 0.55 eV on average.", "The remaining notes are on the crystal's structure and ground state.", "The gap of a halide in r²SCAN+rVV10 is typically 25 to 35% too narrow, by our tests.", "With spin–orbit coupling a gap in r²SCAN+rVV10 is usually too narrow, so it needn't be nearer the real one than the gap without."], "caution": "Some of these results are doubtful; see the notes after them.", "values": {"refractive_index_at_long_wavelengths": 1.91, "electronic_permittivity": 3.65, "refractive_index_at_589_nm": 2.01, "refractive_index_at_589_nm_by_polarisation": {"across c": 2.03, "along c": 1.98}, "birefringence_at_long_wavelengths": 0.029, "birefringence_at_589_nm": 0.049, "abbe_number": null, "onset_of_direct_absorption_at_1_per_μm_eV": 2.82, "onset_above_band_gap_eV": 0.16, "onset_of_direct_absorption_at_10_per_μm_eV": 3.18, "direct_absorption_at_589_nm_per_μm": 0, "efficiency_of_an_ideal_solar_cell_0.5_μm_thick_by_direct_absorption_percent": 6.8}, "structure": {"cell": {"a": 7.13, "c": 7.357}, "sites": [["Rb", "1a", 0, 0, 0], ["Tl", "1d", "1/3", "2/3", 0.5], ["Cd", "1f", "2/3", "1/3", 0.5], ["Br", "6l", 0.0007, 0.3728, 0.2808]], "relaxed_in": "r²SCAN+rVV10", "starting_structure": "a calculated one from the Alexandria database"}, "ground_state": {"method": "r²SCAN+rVV10", "program": "dft", "energy_above_hull_meV_per_atom": 31, "magnetic_order": "none"}, "notes_on_the_results": {"notes": ["Every transition is moved up by 0.67 eV, which makes the least direct gap 2.71 eV, as in HSE06. The band gap in HSE06 is 2.66 eV, and without phonons nothing is absorbed between the two.", "The transition across r²SCAN+rVV10's least direct gap, at Γ, is weak: its Kane energy 2|p|²/m is 0.10 eV, as a mean over polarisations (0.15 across c and 0.00 along c). That is summed over the 2 transitions within about 0.03 eV of the lowest. The first transition at that point whose mean Kane energy is 1 eV or more lies 0.42 eV higher.", "Some polarisation reaches 1 per μm at 2.79 eV, and at 3.01 eV all of them do, a spread of 0.21 eV. By axis, it is first reached at 2.79 eV across c and 3.01 eV along c.", "Up to 10 eV, the mean ε₂, smoothed by 0.1 eV, has peaks of 2.2 at 3.4 eV, 1.6 at 4.2 eV, 4.6 at 5.1 eV and 6.1 at 7.9 eV.", "The mean index rises by 0.1067 from 656 to 486 nm, for an Abbe number of 9.5, which doesn't count, since the crystal absorbs at or near those wavelengths.", "Sunlight (AM1.5G) offers 4.4 mA/cm² above the band gap of 2.66 eV, of which a film 500 nm thick on a mirror, with no reflection at its front, absorbs 3.1. With only the radiative loss of a perfect absorber with that gap, a film's efficiency would be 6.8%.", "Spin–orbit coupling, which is left out, narrows the least direct gap by 0.15 eV, and may move the onsets by as much."]}, "run_times": {"this_property": ["HSE06 single point with band energies (9 atoms, 48 k-points, bands at 4 k-points): 47 s on 16 vCPUs (Intel Xeon).", "r²SCAN+rVV10 single point with independent-particle optics (9 atoms, 4×4×4 k-mesh, 98 bands, k·p interpolation between the k-points): 66 s on 4 vCPUs (Intel Xeon).", "r²SCAN+rVV10 single point with independent-particle optics (9 atoms, 4×4×4 k-mesh, 1 k-point for the optics, 19 empty bands): 49 s on 4 vCPUs (Intel Xeon).", "Together these used 20 vCPU-minutes."]}}